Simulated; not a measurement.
{"formula": "CaZn4Si3", "space_group": "P4/mmm", "property": "relaxed structure and formation energy", "method": {"name": "r²SCAN", "program": "dft", "known_error": "On alloys and other crystals with few anions or none in our tests, it missed measured formation enthalpies by 0.05 eV per atom and volumes by 1.5% on average. Its competing phases and elements may have used any of our builds. Put on one zero, their energies agreed within 0.13 meV per atom in nine of ten, but about one magnetic run in fifty ended in another state."}, "notes": ["A learned potential took the relaxation's first steps, and DFT finished it. No distortion of lower symmetry was looked for, except any that an order of spins or orbitals brings, so the crystal may be unstable against one.", "The hull is built from a list of measured and predicted phases of these elements, in the same method. Most of those were relaxed by a learned potential and then loosely by DFT, which in a few left the potential's cell as it was.", "The states at the Fermi level are averaged over about 0.1 eV.", "A label such as Si1 counts that element's sites, in the structure's order.", "The formation energy is relative to fcc Ca, hcp Zn and diamond Si.", "Our list of phases has no other structure of this formula, so none was compared."], "structure": {"cell": {"a": 4.23, "c": 7.788}, "sites": [["Ca", "1a", 0, 0, 0], ["Zn", "4i", 0, 0.5, 0.3195], ["Si", "1b", 0, 0, 0.5], ["Si", "2h", 0.5, 0.5, 0.1505]], "relaxed_in": "r²SCAN", "before_relaxation": {"source": "a calculated one from the Alexandria database", "space_group": "P4/mmm", "cell": {"a": 4.303, "c": 7.761}, "sites": [["Ca", "1a", 0, 0, 0], ["Zn", "4i", 0, 0.5, 0.3202], ["Si", "1b", 0, 0, 0.5], ["Si", "2h", 0.5, 0.5, 0.1511]]}}, "values": {"formation_energy_eV_per_atom": -0.17, "energy_above_hull_meV_per_atom": 71, "cohesive_energy_eV_per_atom": 2.92, "band_gap_eV": 0.0, "states_at_fermi_level_per_eV_per_atom": 0.16, "unenhanced_sommerfeld_coefficient_mJ_per_K2_per_mol_of_atoms": 0.39, "density_g_per_cm3": 4.6, "volume_Å3_per_atom": 17.42, "magnetic_order": "none", "dimensions_of_bonding": 3, "is_polar": false, "nearest_neighbours_Å": {"Si–Si": 2.34, "Zn–Si": 2.49, "Ca–Si": 3.21}, "neighbours": {"Ca": "8 Si at 3.21 Å and 8 Zn at 3.27 Å", "Zn": "4 Si (2 at 2.49 and 2 at 2.54 Å), 5 Zn (1 at 2.81 and 4 at 2.99 Å) and 2 Ca at 3.27 Å", "Si1": "8 Zn at 2.54 Å [cube]", "Si2": "1 Si at 2.34 Å, 4 Zn at 2.49 Å and 4 Ca at 3.21 Å"}, "lowest_mixture_of_other_formulas": [{"formula": "Ca2Zn5Si3", "space_group": "P4mm", "share_of_atoms": 0.533, "formation_energy_eV_per_atom": -0.361, "structure_is_by_analogy": true}, {"formula": "Ca4Zn51", "space_group": "R-3", "share_of_atoms": 0.252, "formation_energy_eV_per_atom": -0.196, "structure_is_from": "the Materials Project"}, {"formula": "Si", "share_of_atoms": 0.215}], "energy_above_that_mixture_meV_per_atom": 71}, "notes_on_the_results": {"notes": ["No lower state came from starting with parallel spins.", "Its electrons could fill whole bands, but these overlap the next by at least 0.93 eV."]}, "run_times": {"relaxation_and_ground_state": ["The learned potential PET-MAD, first guess at the structure, which DFT may not use (8 atoms): 11 s on 4 vCPUs (Intel Xeon).", "r²SCAN single point, 5 runs (8 atoms): from 6 s (216 k-points, light settings) to 12 s (216 k-points, spin-polarised, light settings) on 4 vCPUs (AMD EPYC), summing to 48 s.", "r²SCAN relaxation (8 atoms, 294 k-points, 5 steps): 14 s on 4 vCPUs (AMD EPYC).", "r²SCAN relaxation (8 atoms, 648 k-points, 5 steps): 9 s on 16 vCPUs (AMD EPYC).", "r²SCAN single point with band energies (8 atoms, 405 k-points, bands at 165 k-points): 16 s on 4 vCPUs (AMD EPYC).", "Together these used 8.3 vCPU-minutes."]}}